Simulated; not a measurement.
{"series": "the passivants of one O vacancy (at O255, a vacancy of O) in a stack of SiO₂ on Si₃N₄, by the passivant", "what_changes": "the passivant", "about": "These values are gathered from the members' own records, and the series may have further members that aren't given here. A pair of members is compared in the methods that have both. The methods disagree on it if two put it in opposite orders, each by more than any stated margin, and it's otherwise too close to tell if one is within that margin. Signs are counted likewise. A percentage is null where the mean size is within the margin. Agreement between methods doesn't show that they're right.", "quantities": [{"quantity": "the binding energy against the free atoms or radicals, in eV, with the Fermi level at mid-gap in amorphous Si₃N₄", "methods_and_checks": ["Plane-wave PAW DFT, with waves that fade out about a cutoff of 510 eV and end at 561, the one k-point (¼, ¼, ¼) and 0.01 eV of Gaussian smearing. The meta-GGA r²SCAN and the screened hybrid HSE06 each relaxed all the atoms, at a fixed lattice. The learned potential PET-MAD proposed the forms. Each defect is in its lowest held charge, and a group such as OH is whole unless a note says otherwise. A layer's band edges are calculated apart, in the same functional on a k-mesh, and lined up by the potential at its inner atoms. They are the bulk material's, and lack a thin layer's confinement, though a monolayer's are those of the lone sheet. A crystal's have r²SCAN's shift from spin–orbit coupling, which nothing else has, and a glass's lie in the tails of its bands. Against 10 measured activation energies of H₂'s reaction with dangling bonds and of the H's loss, with zero-point terms, HSE06 was 0.35 eV off on average (16% of their size). That missed our marks, but beat predicting no change between like cases. The others' mean misses were: HISS 0.36 eV (17%), r²SCAN 0.39 eV (18%). At the Si and Ge of a channel, its barriers counted from H₂ in the gas were on average 0.33 eV too low (21%), and its energies to free an H atom 0.48 eV too high (18%). Some of the measured barriers count from H₂ dissolved in the oxide, which could move that first error by 0.1 eV (6%) either way. Those are all in Si, SiGe, SiC or SiO₂, and no other material's, passivant's or step's energy was checked. r²SCAN's anharmonic X–H stretches were on average 2.6% from 12 measured ones, some of them on free surfaces. That failed our check, as it did no better between like cases than predicting no change. Against 10 measured levels of dangling bonds at Si and SiC under SiO₂, HSE06 was 0.58 eV off on average (28% of the gap). That failed our check, as it did no better between like cases than predicting no change. On Si its +1/0 levels were on average 0.31 eV too low (28%), and its 0/−1 levels 0.13 eV too high (12%). On SiC those of a C adatom over a second-layer C, which may not be the measured centre, were 2.01 eV too high (62%). Against 46 measured levels of main-group defects in bulk crystals, placed in the middle of such stacks' channels, HSE06 gave a value for 43, and was 0.13 eV off on average (7% of the gap). That missed our marks, but beat predicting no change between like cases. Against 24 measured levels of transition metals placed likewise, HSE06 was 0.18 eV off on average (13% of the gap). That passed our check. Against 9 measured levels in insulators, which are less surely assigned, HSE06 gave a value for 7, and was 0.54 eV off on average (8% of the insulator's calculated gap), mostly too low. That missed our marks, but beat predicting no change between like cases. Against 36 measured valence offsets at insulators, HSE06 was 0.73 eV off on average (36% of their size), mostly too low. That missed our marks, but beat predicting no change between like cases. HSE06's isotropic hyperfine couplings were a median of 22% from 9 measured ones. That missed our marks, but beat predicting no change between like cases. For SiO₂ on Si₃N₄, the HSE06 barrier for holes from amorphous Si₃N₄ into amorphous SiO₂, as a mean over its interfaces, is 0.28 eV (11%) under one laboratory's measurement. At the nitride's K centre (a dangling bond on Si with three N behind it), HSE06 had the neutral's spin on that Si, as measured, at 6 of 6 sites, and the measured negative U at 2 of 6 sites (with no value at 1). The mean of its two levels was 1.22 eV too low (27% of the gap). This is no independent check. "], "members": [{"member": "2 Cl", "note": "Bare: In HSE06's charge +2 and +1 one of the stack's own H atoms has left its bond (N82–H83), which makes another defect. Its energy and levels include that reaction. With the passivant: In HSE06's charge −2 one of the stack's own H atoms has left its bond (N82–H83), which makes another defect. Its energy and levels include that reaction.", "HSE06": 4.95, "HISS": 5.08, "r²SCAN": 5.52}, {"member": "Cl", "note": "At mid-gap HSE06 has the charge 0 when bare, and −1 with the passivant. Bare: In HSE06's charge +2 and +1 one of the stack's own H atoms has left its bond (N82–H83), which makes another defect. Its energy and levels include that reaction. With the passivant: In HSE06's charge −1 one of the stack's own H atoms has left its bond (N82–H83), which makes another defect. Its energy and levels include that reaction.", "HSE06": 1.92, "HISS": 1.85, "r²SCAN": 2.51}, {"member": "N", "note": "At mid-gap HSE06 has the charge 0 when bare, and −1 with the passivant. Bare: In HSE06's charge +2 and +1 one of the stack's own H atoms has left its bond (N82–H83), which makes another defect. Its energy and levels include that reaction.", "HSE06": 5.98, "HISS": 5.88, "r²SCAN": 6.36}, {"member": "S", "note": "Bare: In HSE06's charge +2 and +1 one of the stack's own H atoms has left its bond (N82–H83), which makes another defect. Its energy and levels include that reaction.", "HSE06": 4.1, "HISS": 4.17, "r²SCAN": 4.4}], "agreement": {"margin": 0.05, "all methods": {"on_each_member's_sign": {"agree": 4, "disagree": 0}, "on_each_pair's_order": {"agree": 6, "disagree": 0}}, "HISS against HSE06": {"on_each_member's_sign": {"agree": 4, "disagree": 0}, "on_each_pair's_order": {"agree": 6, "disagree": 0}, "mean_difference": 0.0075, "mean_absolute_difference_as_percent_of_the_mean_size": 2.2, "mean_absolute_difference_in_changes_between_members_as_percent_of_their_mean_size": 6.4}, "r²SCAN against HSE06": {"on_each_member's_sign": {"agree": 4, "disagree": 0}, "on_each_pair's_order": {"agree": 6, "disagree": 0}, "mean_difference": 0.46, "mean_absolute_difference_as_percent_of_the_mean_size": 10.9, "mean_absolute_difference_in_changes_between_members_as_percent_of_their_mean_size": 8.1}}}, {"quantity": "the energy that passivation takes up, in eV, with atoms exchanged with their elements and the Fermi level at mid-gap in amorphous Si₃N₄", "methods_and_checks": ["Plane-wave PAW DFT, with waves that fade out about a cutoff of 510 eV and end at 561, the one k-point (¼, ¼, ¼) and 0.01 eV of Gaussian smearing. The meta-GGA r²SCAN and the screened hybrid HSE06 each relaxed all the atoms, at a fixed lattice. The learned potential PET-MAD proposed the forms. Each defect is in its lowest held charge, and a group such as OH is whole unless a note says otherwise. A layer's band edges are calculated apart, in the same functional on a k-mesh, and lined up by the potential at its inner atoms. They are the bulk material's, and lack a thin layer's confinement, though a monolayer's are those of the lone sheet. A crystal's have r²SCAN's shift from spin–orbit coupling, which nothing else has, and a glass's lie in the tails of its bands. Against 10 measured activation energies of H₂'s reaction with dangling bonds and of the H's loss, with zero-point terms, HSE06 was 0.35 eV off on average (16% of their size). That missed our marks, but beat predicting no change between like cases. The others' mean misses were: HISS 0.36 eV (17%), r²SCAN 0.39 eV (18%). At the Si and Ge of a channel, its barriers counted from H₂ in the gas were on average 0.33 eV too low (21%), and its energies to free an H atom 0.48 eV too high (18%). Some of the measured barriers count from H₂ dissolved in the oxide, which could move that first error by 0.1 eV (6%) either way. Those are all in Si, SiGe, SiC or SiO₂, and no other material's, passivant's or step's energy was checked. r²SCAN's anharmonic X–H stretches were on average 2.6% from 12 measured ones, some of them on free surfaces. That failed our check, as it did no better between like cases than predicting no change. Against 10 measured levels of dangling bonds at Si and SiC under SiO₂, HSE06 was 0.58 eV off on average (28% of the gap). That failed our check, as it did no better between like cases than predicting no change. On Si its +1/0 levels were on average 0.31 eV too low (28%), and its 0/−1 levels 0.13 eV too high (12%). On SiC those of a C adatom over a second-layer C, which may not be the measured centre, were 2.01 eV too high (62%). Against 46 measured levels of main-group defects in bulk crystals, placed in the middle of such stacks' channels, HSE06 gave a value for 43, and was 0.13 eV off on average (7% of the gap). That missed our marks, but beat predicting no change between like cases. Against 24 measured levels of transition metals placed likewise, HSE06 was 0.18 eV off on average (13% of the gap). That passed our check. Against 9 measured levels in insulators, which are less surely assigned, HSE06 gave a value for 7, and was 0.54 eV off on average (8% of the insulator's calculated gap), mostly too low. That missed our marks, but beat predicting no change between like cases. Against 36 measured valence offsets at insulators, HSE06 was 0.73 eV off on average (36% of their size), mostly too low. That missed our marks, but beat predicting no change between like cases. HSE06's isotropic hyperfine couplings were a median of 22% from 9 measured ones. That missed our marks, but beat predicting no change between like cases. For SiO₂ on Si₃N₄, the HSE06 barrier for holes from amorphous Si₃N₄ into amorphous SiO₂, as a mean over its interfaces, is 0.28 eV (11%) under one laboratory's measurement. At the nitride's K centre (a dangling bond on Si with three N behind it), HSE06 had the neutral's spin on that Si, as measured, at 6 of 6 sites, and the measured negative U at 2 of 6 sites (with no value at 1). The mean of its two levels was 1.22 eV too low (27% of the gap). This is no independent check. "], "members": [{"member": "2 Cl", "note": "Bare: In HSE06's charge +2 and +1 one of the stack's own H atoms has left its bond (N82–H83), which makes another defect. Its energy and levels include that reaction. With the passivant: In HSE06's charge −2 one of the stack's own H atoms has left its bond (N82–H83), which makes another defect. Its energy and levels include that reaction.", "HSE06": -2.34, "HISS": -2.66, "r²SCAN": -2.93}, {"member": "Cl", "note": "At mid-gap HSE06 has the charge 0 when bare, and −1 with the passivant. Bare: In HSE06's charge +2 and +1 one of the stack's own H atoms has left its bond (N82–H83), which makes another defect. Its energy and levels include that reaction. With the passivant: In HSE06's charge −1 one of the stack's own H atoms has left its bond (N82–H83), which makes another defect. Its energy and levels include that reaction.", "HSE06": -0.61, "HISS": -0.64, "r²SCAN": -1.22}, {"member": "N", "note": "At mid-gap HSE06 has the charge 0 when bare, and −1 with the passivant. Bare: In HSE06's charge +2 and +1 one of the stack's own H atoms has left its bond (N82–H83), which makes another defect. Its energy and levels include that reaction.", "HSE06": -1.08, "HISS": -1.2, "r²SCAN": -1.57}, {"member": "S", "note": "Bare: In HSE06's charge +2 and +1 one of the stack's own H atoms has left its bond (N82–H83), which makes another defect. Its energy and levels include that reaction.", "HSE06": -1.26, "HISS": -1.48, "r²SCAN": -1.45}], "agreement": {"margin": 0.05, "all methods": {"on_each_member's_sign": {"agree": 4, "disagree": 0}, "on_each_pair's_order": {"agree": 5, "disagree": 1}}, "HISS against HSE06": {"on_each_member's_sign": {"agree": 4, "disagree": 0}, "on_each_pair's_order": {"agree": 6, "disagree": 0}, "mean_difference": -0.173, "mean_absolute_difference_as_percent_of_the_mean_size": 13.0, "mean_absolute_difference_in_changes_between_members_as_percent_of_their_mean_size": 18.1}, "r²SCAN against HSE06": {"on_each_member's_sign": {"agree": 4, "disagree": 0}, "on_each_pair's_order": {"agree": 5, "disagree": 1}, "mean_difference": -0.47, "mean_absolute_difference_as_percent_of_the_mean_size": 35.5, "mean_absolute_difference_in_changes_between_members_as_percent_of_their_mean_size": 25.3}}}, {"quantity": "the level 0/−1 with the passivant, in eV over the valence edge of amorphous Si₃N₄", "methods_and_checks": ["Plane-wave PAW DFT, with waves that fade out about a cutoff of 510 eV and end at 561, the one k-point (¼, ¼, ¼) and 0.01 eV of Gaussian smearing. The meta-GGA r²SCAN and the screened hybrid HSE06 each relaxed all the atoms, at a fixed lattice. The learned potential PET-MAD proposed the forms. Each defect is in its lowest held charge, and a group such as OH is whole unless a note says otherwise. A layer's band edges are calculated apart, in the same functional on a k-mesh, and lined up by the potential at its inner atoms. They are the bulk material's, and lack a thin layer's confinement, though a monolayer's are those of the lone sheet. A crystal's have r²SCAN's shift from spin–orbit coupling, which nothing else has, and a glass's lie in the tails of its bands. Against 10 measured activation energies of H₂'s reaction with dangling bonds and of the H's loss, with zero-point terms, HSE06 was 0.35 eV off on average (16% of their size). That missed our marks, but beat predicting no change between like cases. The others' mean misses were: HISS 0.36 eV (17%), r²SCAN 0.39 eV (18%). At the Si and Ge of a channel, its barriers counted from H₂ in the gas were on average 0.33 eV too low (21%), and its energies to free an H atom 0.48 eV too high (18%). Some of the measured barriers count from H₂ dissolved in the oxide, which could move that first error by 0.1 eV (6%) either way. Those are all in Si, SiGe, SiC or SiO₂, and no other material's, passivant's or step's energy was checked. r²SCAN's anharmonic X–H stretches were on average 2.6% from 12 measured ones, some of them on free surfaces. That failed our check, as it did no better between like cases than predicting no change. Against 10 measured levels of dangling bonds at Si and SiC under SiO₂, HSE06 was 0.58 eV off on average (28% of the gap). That failed our check, as it did no better between like cases than predicting no change. On Si its +1/0 levels were on average 0.31 eV too low (28%), and its 0/−1 levels 0.13 eV too high (12%). On SiC those of a C adatom over a second-layer C, which may not be the measured centre, were 2.01 eV too high (62%). Against 46 measured levels of main-group defects in bulk crystals, placed in the middle of such stacks' channels, HSE06 gave a value for 43, and was 0.13 eV off on average (7% of the gap). That missed our marks, but beat predicting no change between like cases. Against 24 measured levels of transition metals placed likewise, HSE06 was 0.18 eV off on average (13% of the gap). That passed our check. Against 9 measured levels in insulators, which are less surely assigned, HSE06 gave a value for 7, and was 0.54 eV off on average (8% of the insulator's calculated gap), mostly too low. That missed our marks, but beat predicting no change between like cases. Against 36 measured valence offsets at insulators, HSE06 was 0.73 eV off on average (36% of their size), mostly too low. That missed our marks, but beat predicting no change between like cases. HSE06's isotropic hyperfine couplings were a median of 22% from 9 measured ones. That missed our marks, but beat predicting no change between like cases. For SiO₂ on Si₃N₄, the HSE06 barrier for holes from amorphous Si₃N₄ into amorphous SiO₂, as a mean over its interfaces, is 0.28 eV (11%) under one laboratory's measurement. At the nitride's K centre (a dangling bond on Si with three N behind it), HSE06 had the neutral's spin on that Si, as measured, at 6 of 6 sites, and the measured negative U at 2 of 6 sites (with no value at 1). The mean of its two levels was 1.22 eV too low (27% of the gap). This is no independent check. "], "members": [{"member": "2 Cl", "note": "In HSE06 these two charges are never the lowest together. Bare: In HSE06's charge +2 and +1 one of the stack's own H atoms has left its bond (N82–H83), which makes another defect. Its energy and levels include that reaction. With the passivant: In HSE06's charge −2 one of the stack's own H atoms has left its bond (N82–H83), which makes another defect. Its energy and levels include that reaction.", "HSE06": 4.41, "HISS": 5.06, "TASK": 4.0, "r²SCAN": 3.62}, {"member": "Cl", "note": "In HSE06 these two charges are never the lowest together. Bare: In HSE06's charge +2 and +1 one of the stack's own H atoms has left its bond (N82–H83), which makes another defect. Its energy and levels include that reaction. With the passivant: In HSE06's charge −1 one of the stack's own H atoms has left its bond (N82–H83), which makes another defect. Its energy and levels include that reaction.", "HSE06": 1.52, "HISS": 2.02, "TASK": 0.84, "r²SCAN": 0.9}, {"member": "N", "note": "Bare: In HSE06's charge +2 and +1 one of the stack's own H atoms has left its bond (N82–H83), which makes another defect. Its energy and levels include that reaction.", "HSE06": 1.32, "HISS": 1.86, "TASK": 0.72, "r²SCAN": 0.76}], "agreement": {"margin": 0.05, "HISS against HSE06": {"on_each_member's_sign": {"agree": 3, "disagree": 0}, "on_each_pair's_order": {"agree": 3, "disagree": 0}, "mean_difference": 0.563, "mean_absolute_difference_as_percent_of_the_mean_size": 23.3, "mean_absolute_difference_in_changes_between_members_as_percent_of_their_mean_size": 4.9}, "TASK against HSE06": {"on_each_member's_sign": {"agree": 3, "disagree": 0}, "on_each_pair's_order": {"agree": 3, "disagree": 0}, "mean_difference": -0.563, "mean_absolute_difference_as_percent_of_the_mean_size": 23.3, "mean_absolute_difference_in_changes_between_members_as_percent_of_their_mean_size": 8.7}, "r²SCAN against HSE06": {"on_each_member's_sign": {"agree": 3, "disagree": 0}, "on_each_pair's_order": {"agree": 3, "disagree": 0}, "mean_difference": -0.657, "mean_absolute_difference_as_percent_of_the_mean_size": 27.2, "mean_absolute_difference_in_changes_between_members_as_percent_of_their_mean_size": 7.4}}}, {"quantity": "the level +1/0 with the passivant, in eV over the valence edge of amorphous Si₃N₄", "methods_and_checks": ["Plane-wave PAW DFT, with waves that fade out about a cutoff of 510 eV and end at 561, the one k-point (¼, ¼, ¼) and 0.01 eV of Gaussian smearing. The meta-GGA r²SCAN and the screened hybrid HSE06 each relaxed all the atoms, at a fixed lattice. The learned potential PET-MAD proposed the forms. Each defect is in its lowest held charge, and a group such as OH is whole unless a note says otherwise. A layer's band edges are calculated apart, in the same functional on a k-mesh, and lined up by the potential at its inner atoms. They are the bulk material's, and lack a thin layer's confinement, though a monolayer's are those of the lone sheet. A crystal's have r²SCAN's shift from spin–orbit coupling, which nothing else has, and a glass's lie in the tails of its bands. Against 10 measured activation energies of H₂'s reaction with dangling bonds and of the H's loss, with zero-point terms, HSE06 was 0.35 eV off on average (16% of their size). That missed our marks, but beat predicting no change between like cases. The others' mean misses were: HISS 0.36 eV (17%), r²SCAN 0.39 eV (18%). At the Si and Ge of a channel, its barriers counted from H₂ in the gas were on average 0.33 eV too low (21%), and its energies to free an H atom 0.48 eV too high (18%). Some of the measured barriers count from H₂ dissolved in the oxide, which could move that first error by 0.1 eV (6%) either way. Those are all in Si, SiGe, SiC or SiO₂, and no other material's, passivant's or step's energy was checked. r²SCAN's anharmonic X–H stretches were on average 2.6% from 12 measured ones, some of them on free surfaces. That failed our check, as it did no better between like cases than predicting no change. Against 10 measured levels of dangling bonds at Si and SiC under SiO₂, HSE06 was 0.58 eV off on average (28% of the gap). That failed our check, as it did no better between like cases than predicting no change. On Si its +1/0 levels were on average 0.31 eV too low (28%), and its 0/−1 levels 0.13 eV too high (12%). On SiC those of a C adatom over a second-layer C, which may not be the measured centre, were 2.01 eV too high (62%). Against 46 measured levels of main-group defects in bulk crystals, placed in the middle of such stacks' channels, HSE06 gave a value for 43, and was 0.13 eV off on average (7% of the gap). That missed our marks, but beat predicting no change between like cases. Against 24 measured levels of transition metals placed likewise, HSE06 was 0.18 eV off on average (13% of the gap). That passed our check. Against 9 measured levels in insulators, which are less surely assigned, HSE06 gave a value for 7, and was 0.54 eV off on average (8% of the insulator's calculated gap), mostly too low. That missed our marks, but beat predicting no change between like cases. Against 36 measured valence offsets at insulators, HSE06 was 0.73 eV off on average (36% of their size), mostly too low. That missed our marks, but beat predicting no change between like cases. HSE06's isotropic hyperfine couplings were a median of 22% from 9 measured ones. That missed our marks, but beat predicting no change between like cases. For SiO₂ on Si₃N₄, the HSE06 barrier for holes from amorphous Si₃N₄ into amorphous SiO₂, as a mean over its interfaces, is 0.28 eV (11%) under one laboratory's measurement. At the nitride's K centre (a dangling bond on Si with three N behind it), HSE06 had the neutral's spin on that Si, as measured, at 6 of 6 sites, and the measured negative U at 2 of 6 sites (with no value at 1). The mean of its two levels was 1.22 eV too low (27% of the gap). This is no independent check. "], "members": [{"member": "Cl", "note": "In HSE06 these two charges are never the lowest together. Bare: In HSE06's charge +2 and +1 one of the stack's own H atoms has left its bond (N82–H83), which makes another defect. Its energy and levels include that reaction. With the passivant: In HSE06's charge −1 one of the stack's own H atoms has left its bond (N82–H83), which makes another defect. Its energy and levels include that reaction.", "HSE06": 2.49, "HISS": 3.01, "TASK": 2.01, "r²SCAN": 1.73}, {"member": "N", "note": "Bare: In HSE06's charge +2 and +1 one of the stack's own H atoms has left its bond (N82–H83), which makes another defect. Its energy and levels include that reaction.", "HSE06": -0.37, "HISS": -0.04, "TASK": -1.4, "r²SCAN": -1.17}], "agreement": {"margin": 0.05, "HISS against HSE06": {"on_each_member's_sign": {"agree": 1, "disagree": 0, "too_close_to_tell": 1}, "on_each_pair's_order": {"agree": 1, "disagree": 0}, "mean_difference": 0.425, "mean_absolute_difference_as_percent_of_the_mean_size": 29.7, "mean_absolute_difference_in_changes_between_members_as_percent_of_their_mean_size": 6.6}, "TASK against HSE06": {"on_each_member's_sign": {"agree": 2, "disagree": 0}, "on_each_pair's_order": {"agree": 1, "disagree": 0}, "mean_difference": -0.755, "mean_absolute_difference_as_percent_of_the_mean_size": 52.8, "mean_absolute_difference_in_changes_between_members_as_percent_of_their_mean_size": 19.2}, "r²SCAN against HSE06": {"on_each_member's_sign": {"agree": 2, "disagree": 0}, "on_each_pair's_order": {"agree": 1, "disagree": 0}, "mean_difference": -0.78, "mean_absolute_difference_as_percent_of_the_mean_size": 54.5, "mean_absolute_difference_in_changes_between_members_as_percent_of_their_mean_size": 1.4}}}]}